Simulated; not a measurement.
{"formula": "VPd6Cu", "space_group": "P4/mmm", "property": "relaxed structure and formation energy", "method": {"name": "r²SCAN", "program": "dft", "known_error": "On magnetic metals in our tests, it missed measured formation enthalpies by 0.08 eV per atom and volumes by 2% on average. Its competing phases and elements may have used any of our builds. Put on one zero, their energies agreed within 0.13 meV per atom in nine of ten, but about one magnetic run in fifty ended in another state."}, "notes": ["A learned potential took the relaxation's first steps, and DFT finished it. No distortion of lower symmetry was looked for, except any that an order of spins or orbitals brings, so the crystal may be unstable against one.", "The hull is built from a list of measured and predicted phases of these elements, in the same method. Most of those were relaxed by a learned potential and then loosely by DFT, which in a few left the potential's cell as it was.", "In our tests the cohesive energies of 22 transition metals missed by 0.4 eV per atom on average, and a compound carries its elements' errors in proportion.", "The states at the Fermi level are averaged over about 0.1 eV.", "A label such as Pd1 counts that element's sites, in the structure's order.", "The formation energy is relative to bcc V, fcc Pd (ferromagnetic in r²SCAN, unlike the real metal; the moments lower that metal by about 10 meV per Pd atom) and fcc Cu.", "Our list of phases has no other structure of this formula, so none was compared.", "r²SCAN can give a metal moments that are too large, or that the real one lacks, and can choose the wrong order."], "structure": {"cell": {"a": 3.846, "c": 7.735}, "sites": [["V", "1a", 0, 0, 0], ["Pd", "1c", 0.5, 0.5, 0], ["Pd", "1d", 0.5, 0.5, 0.5], ["Pd", "4i", 0, 0.5, 0.2473], ["Cu", "1b", 0, 0, 0.5]], "relaxed_in": "r²SCAN", "before_relaxation": {"source": "a calculated one from the Alexandria database", "space_group": "P4/mmm", "cell": {"a": 3.896, "c": 7.75}, "sites": [["V", "1a", 0, 0, 0], ["Pd", "1c", 0.5, 0.5, 0], ["Pd", "1d", 0.5, 0.5, 0.5], ["Pd", "4i", 0, 0.5, 0.2444], ["Cu", "1b", 0, 0, 0.5]]}}, "values": {"formation_energy_eV_per_atom": -0.191, "energy_above_hull_meV_per_atom": 8, "cohesive_energy_eV_per_atom": 4.34, "band_gap_eV": 0.0, "states_at_fermi_level_per_eV_per_atom": 0.92, "unenhanced_sommerfeld_coefficient_mJ_per_K2_per_mol_of_atoms": 2.17, "density_g_per_cm3": 10.93, "volume_Å3_per_atom": 14.3, "magnetic_order": "antiferromagnetic", "kind_of_order_is_decided_in_this_method": true, "net_moment_μB_per_formula_unit": 0.0, "dimensions_of_bonding": 3, "is_polar": false, "nearest_neighbours_Å": {"Pd–Pd": 2.71, "V–Pd": 2.71, "Pd–Cu": 2.72}, "neighbours": {"V": "12 Pd (8 at 2.71 and 4 at 2.72 Å) [cuboctahedron]", "Pd1": "8 Pd at 2.71 Å and 4 V at 2.72 Å [cuboctahedron]", "Pd2": "4 Cu at 2.72 Å and 8 Pd at 2.74 Å [cuboctahedron]", "Pd3": "2 V at 2.71 Å, 8 Pd (2 at 2.71, 4 at 2.72 and 2 at 2.74 Å) and 2 Cu at 2.74 Å [cuboctahedron]", "Cu": "12 Pd (4 at 2.72 and 8 at 2.74 Å) [cuboctahedron]"}, "shortest_distances_of_other_pairs_Å": {"V–V": 3.85, "Cu–Cu": 3.85, "V–Cu": 3.87}, "lowest_mixture_of_other_formulas": [{"formula": "VPd5", "space_group": "Cmmm", "share_of_atoms": 0.75, "formation_energy_eV_per_atom": -0.224, "structure_is_from": "Alexandria"}, {"formula": "PdCu", "space_group": "Pm-3m", "share_of_atoms": 0.25, "formation_energy_eV_per_atom": -0.124, "structure_is_from": "the Materials Project"}], "energy_above_that_mixture_meV_per_atom": 8}, "notes_on_the_results": {"notes": ["The relaxed crystal is itself among the listed phases, one from Alexandria."]}, "run_times": {"relaxation_and_ground_state": ["The learned potential PET-OMat, first guess at the structure, which DFT may not use (8 atoms): 16 s on 4 vCPUs (AMD EPYC).", "r²SCAN single point, 10 runs: from 10 s (8 atoms, 384 k-points, light settings) to 40 s (8 atoms, 810 k-points, spin-polarised) on 4 vCPUs (AMD EPYC), summing to 4.1 min.", "r²SCAN single point, 3 runs (16 atoms, spin-polarised): from 16 s (192 k-points, light settings) to 23 s (392 k-points) on 16 vCPUs (AMD EPYC), summing to 59 s.", "r²SCAN relaxation, 3 runs (spin-polarised): from 11 s (8 atoms, 384 k-points, 5 steps) to 25 s (16 atoms, 245 k-points, 5 steps) on 16 vCPUs (AMD EPYC), summing to 57 s.", "r²SCAN single point with band energies (16 atoms, 392 k-points, bands at 100 k-points, spin-polarised): 44 s on 16 vCPUs (AMD EPYC).", "Together these used 60 vCPU-minutes."]}}